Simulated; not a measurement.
{"formula": "BaSi7N10", "space_group": "Pc", "property": "Bader charges", "method": {"name": "r²SCAN, with Bader's analysis of the density", "program": "our DFT code", "known_error": "In our tests on over 100 crystals, our DFT code's and VASP's mean charges of an element differed by 0.01 e in the median, and by about 0.3 e at most, in perchlorates, where our DFT code's match a calculation with all the electrons."}, "notes": ["Sites are numbered by element in the order of the structure's list, and are given only where an element's atoms differ by 0.05 e or more.", "A Bader charge is not an oxidation state: in a salt it's usually smaller, and in an alloy it also counts how the atoms share the space.", "Our own script averages the atoms' charges, and gives any maximum of the density on a bond between two like atoms of a non-metal or metalloid to those atoms.", "The remaining notes are on the crystal's structure and ground state.", "The gap in r²SCAN is typically 20 to 30% too narrow, by our tests."], "structure": {"cell": {"a": 6.872, "b": 6.718, "c": 9.626, "beta": 106.22}, "sites": [["Ba", "2a", 0.0003, 0.0946, 0.0009], ["Si", "2a", 0.1103, 0.3759, 0.3648], ["Si", "2a", 0.2932, 0.3654, 0.6798], ["Si", "2a", 0.4202, 0.0269, 0.3442], ["Si", "2a", 0.476, 0.3713, 0.9851], ["Si", "2a", 0.603, 0.0276, 0.6563], ["Si", "2a", 0.6635, 0.3814, 0.2888], ["Si", "2a", 0.8508, 0.3939, 0.5996], ["N", "2a", 0.0718, 0.3884, 0.5407], ["N", "2a", 0.2154, 0.159, 0.3417], ["N", "2a", 0.2559, 0.4156, 0.8487], ["N", "2a", 0.3914, 0.1325, 0.6964], ["N", "2a", 0.4615, 0.4628, 0.1487], ["N", "2a", 0.5138, 0.1171, 0.0003], ["N", "2a", 0.6379, 0.1307, 0.3071], ["N", "2a", 0.6744, 0.4997, 0.9486], ["N", "2a", 0.801, 0.1677, 0.6546], ["N", "2a", 0.881, 0.4223, 0.2352]], "relaxed_in": "r²SCAN", "starting_structure": "a calculated one from the Materials Project"}, "values": {"mean_charges_e": {"Ba": 1.61, "Si": 3.2, "N": -2.4}, "charges_of_unlike_sites_e": {"N1": -2.41, "N2": -2.33, "N3": -2.42, "N4": -2.42, "N5": -2.42, "N6": -2.43, "N7": -2.4, "N8": -2.42, "N9": -2.33, "N10": -2.41}, "mean_basin_volumes_Å3": {"Ba": 25.9, "Si": 3.2, "N": 16.5}}, "ground_state": {"method": "r²SCAN", "program": "our DFT code", "energy_above_hull_meV_per_atom": 0, "magnetic_order": "none"}, "run_times": {"this_property": ["Our DFT code, r²SCAN single point with Bader charges (36 atoms, 90 k-points): 35 s on 16 vCPUs (Intel Xeon)."]}}